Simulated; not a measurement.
{"formula": "MgGaF5", "space_group": "C222_1", "property": "surface energy and band edges", "of": {"face": "(1 3 0)", "termination": "F, with F at 0.63 Å and Ga at 1.12 Å beneath it as cut"}, "method": {"name": "r²SCAN on a slab, with HSE06 for the band edges that are marked so", "program": "dft", "known_error": "In our tests on ten faces, ionisation energies were on average 0.4 eV off in HSE06 and 0.8 in r²SCAN, and up to 1.1 and 1.7 too low (MgO), and seven faces' affinities 0.3 and 0.4 eV off on average, and up to 0.9 and 1.2; the surface energy is untested."}, "notes": ["The band edges are the crystal's own, and leave out the face's states in the gap.", "The cut isn't flat, but goes round some atoms.", "The cut breaks 8.7 Mg–F (1.93 to 2.06 Å) and 4.4 Ga–F (1.97 Å) bonds per nm², for the two new faces together.", "The slab is bare and stoichiometric. A learned potential (PET-OMat) chose its cut and starting positions, from which r²SCAN relaxed it, with its middle held. A reconstruction may have been missed.", "The remaining notes are on the crystal's structure and ground state.", "The gap of a halide in r²SCAN is typically 25 to 35% too narrow, by our tests."], "caution": "Some of these results are doubtful; see the notes after them.", "values": {"surface_energy_J_per_m2": 0.75, "ionisation_energy_eV": 11.21, "electron_affinity_eV": 4.4, "ionisation_energy_hse06_eV": 12.41, "electron_affinity_hse06_eV": 4.07, "gap_at_face_eV": 5.31, "filled_surface_states_above_valence_top_eV": 1.51, "tensile_surface_stress_averaged_over_directions_N_per_m": 0.3, "outer_atoms_move_out_from_slab_middle_A": {"F": 0.45}}, "structure": {"cell": {"a": 4.744, "b": 14.141, "c": 4.575}, "sites": [["Mg", "4b", 0, 0.1887, 0.25], ["Ga", "4b", 0, 0.4083, 0.25], ["F", "4a", 0.6626, 0, 0], ["F", "8c", 0.1716, 0.3026, 0.0338], ["F", "8c", 0.1953, 0.1018, 0.9973]], "relaxed_in": "r²SCAN", "starting_structure": "a calculated one, made by putting other elements into a structure from the Materials Project or the Crystallography Open Database and relaxing it with the learned potential PET-OMat", "slab": {"atoms": 84, "thickness_A": 20.1, "surface_cell": {"a": 4.57, "b": 10.03, "gamma": 90.0}}}, "ground_state": {"method": "r²SCAN", "program": "dft", "energy_above_hull_meV_per_atom": 17, "magnetic_order": "none"}, "notes_on_the_results": {"notes": ["The gap is wider than any in our tests, so the band edges may be off by more than in those."]}, "run_times": {"this_property": ["The learned potential PET-OMat, first guess at the structure, which DFT may not use (14 atoms): 9 s on 4 vCPUs (AMD EPYC).", "The learned potential PET-OMat, screening and relaxations of candidate slabs, 3 runs (at most 128 atoms): from 2.0 min (1 face) to 11 min (15 faces) on 16 vCPUs (AMD EPYC), summing to 17 min.", "r²SCAN relaxation in a fixed cell, 8 runs (cell with vacuum): from 12 s (28 atoms, 16 k-points, 6 steps) to 1.7 min (140 atoms, 8 k-points, 6 steps) on 16 vCPUs, summing to 5.3 min.", "r²SCAN single point, 8 runs (cell with vacuum): from 12 s (84 atoms, 3 k-points) to 2.1 min (140 atoms, 10 k-points) on 16 vCPUs, summing to 4.7 min.", "r²SCAN single point, 7 runs: from 9 s (14 atoms, 80 k-points) to 22 s (28 atoms, 60 k-points) on 4 vCPUs, summing to 1.7 min.", "r²SCAN single point with band energies, 4 runs (cell with vacuum): from 22 s (42 atoms, 25 k-points, bands at 28 k-points) to 3.0 min (140 atoms, 10 k-points, bands at 18 k-points) on 16 vCPUs, summing to 5.2 min.", "r²SCAN single point with band energies, 2 runs (14 atoms, bands at 1 k-point): 7 s (36 k-points) and 8 s (60 k-points) on 4 vCPUs (Intel Xeon).", "HSE06 single point, 5 runs: from 8 s (14 atoms, 36 k-points) to 92 s (84 atoms, 3 k-points, cell with vacuum) on 16 vCPUs (AMD EPYC), summing to 3.4 min.", "Together these used 9.5 vCPU-hours.", "These runs were for 4 cuts of its faces together."]}}